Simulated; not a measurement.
{"series": "chain-C6* → 2 CCC* (chain-C6 is a chain of bare carbon atoms, C6), on the clean faces of conductors", "what_changes": "the face", "about": "These values are gathered from the members' own records, and the series may have further members that aren't given here. A pair of members is compared in the methods that have both. The methods disagree on it if two put it in opposite orders, each by more than any stated margin, and it's otherwise too close to tell if one is within that margin. Signs are counted likewise. A percentage is null where the mean size is within the margin. Agreement between methods doesn't show that they're right.", "quantities": [{"quantity": "the reaction's energy, in eV", "methods_and_checks": ["Plane-wave PAW DFT. rev-vdW-DF2 made the structures and vibrations, from starts that learned potentials proposed, and r²SCAN+rVV10, optB88-vdW and RPBE are single points on those structures. optB88-vdW is close kin to rev-vdW-DF2, so their agreement shows little, and RPBE has no dispersion, so it binds large fragments too weakly. A star marks what is adsorbed. Each fragment is alone in its cell on a clean face, where a film that grows is crowded and rough. Energies are electronic, with no zero-point energy unless they say so. Against 9 binding energies of H, O and small molecules on Ru, Rh and Ir, derived from measurements, the mean absolute error was 0.33 eV (29% of the mean size) in rev-vdW-DF2, 0.49 (43%) in r²SCAN+rVV10, 0.33 (29%) in optB88-vdW and 0.29 (25%) in RPBE. In rev-vdW-DF2, all of them were too strong. RPBE's error is mostly that of NH₃ and two alkanes, which it binds too weakly or not at all. In rev-vdW-DF2, 7 differences between them of over 0.2 eV (0.61 on average) were 25% off, and 100% had the right sign. So rev-vdW-DF2 missed our pass mark (0.2 eV and 25%, with differences under 50% off and 85% right in sign). Trends between faces are barely tested. No measured case had a halogen, a precursor or a large ligand, or was on Mo or a compound. No measured case had B, Si, P, a bare cluster or a C–C scission, and the error in an energy of formation grows with each atom."], "members": [{"member": "Al₃Sc(111)", "rev-vdW-DF2": -0.13, "r²SCAN+rVV10": -0.1, "optB88-vdW": -0.27, "RPBE": -0.02}, {"member": "Al₃Ta(110)", "rev-vdW-DF2": -2.29, "r²SCAN+rVV10": -2.58, "optB88-vdW": -2.44, "RPBE": -2.26}, {"member": "Al₃Ti(110)", "rev-vdW-DF2": -1.86, "r²SCAN+rVV10": -2.04, "optB88-vdW": -2.0, "RPBE": -2.01}, {"member": "C54-TiSi₂(111)", "note": "chain-C6* moves an atom of the slab by 0.92 Å, so it doesn't simply lie on the face as that was cut. CCC* moves an atom of the slab by 0.86 Å, so it doesn't simply lie on the face as that was cut.", "rev-vdW-DF2": 0.02, "r²SCAN+rVV10": 0.19, "optB88-vdW": 0.0, "RPBE": 0.34}, {"member": "CoAl(110)", "note": "CCC* has a moment, but r²SCAN+rVV10 would make the whole slab a magnet. So that method ran without spin, and its energy includes rev-vdW-DF2's change with spin, of -0.00 eV. CCC* had the program's warning on its electronic state: unconfirmed state.", "rev-vdW-DF2": 0.08, "r²SCAN+rVV10": -0.16, "optB88-vdW": 0.19, "RPBE": 0.22}, {"member": "CoSi(100)", "rev-vdW-DF2": 0.22, "r²SCAN+rVV10": -0.09, "optB88-vdW": 0.48, "RPBE": 0.87}, {"member": "CoSi₂(111)", "note": "chain-C6* moves an atom of the slab by 0.99 Å, so it doesn't simply lie on the face as that was cut. CCC* moves an atom of the slab by 1.05 Å, so it doesn't simply lie on the face as that was cut.", "rev-vdW-DF2": 1.22, "r²SCAN+rVV10": 1.27, "optB88-vdW": 1.23, "RPBE": 1.14}, {"member": "CsCl-type RuSi(110)", "rev-vdW-DF2": 0.71, "r²SCAN+rVV10": 0.48, "optB88-vdW": 0.88, "RPBE": 0.97}, {"member": "Ir(111)", "rev-vdW-DF2": 0.77, "r²SCAN+rVV10": 0.55, "optB88-vdW": 1.04, "RPBE": 0.97}, {"member": "Ir(211)", "rev-vdW-DF2": -0.25, "r²SCAN+rVV10": -0.29, "optB88-vdW": -0.38, "RPBE": -0.45}, {"member": "IrAl(110)", "rev-vdW-DF2": 0.82, "r²SCAN+rVV10": 0.67, "optB88-vdW": 0.85, "RPBE": 0.71}, {"member": "IrSi(011)", "rev-vdW-DF2": 0.65, "r²SCAN+rVV10": 0.53, "optB88-vdW": 0.99, "RPBE": 1.13}, {"member": "MnP-type RhSi(011)", "rev-vdW-DF2": 0.87, "r²SCAN+rVV10": 1.02, "optB88-vdW": 0.98, "RPBE": 1.29}, {"member": "Mo(110)", "rev-vdW-DF2": -0.11, "r²SCAN+rVV10": -0.11, "optB88-vdW": -0.18, "RPBE": -0.15}, {"member": "Mo(321)", "rev-vdW-DF2": -0.46, "r²SCAN+rVV10": -0.47, "optB88-vdW": -0.43, "RPBE": -0.42}, {"member": "Mo₃Si(110)", "rev-vdW-DF2": 0.8, "r²SCAN+rVV10": 0.73, "optB88-vdW": 0.59, "RPBE": 0.71}, {"member": "NbSi₂(10-12)", "note": "CCC* moves an atom of the slab by 0.91 Å, so it doesn't simply lie on the face as that was cut.", "rev-vdW-DF2": -0.38, "r²SCAN+rVV10": -0.61, "optB88-vdW": -0.49, "RPBE": -0.44}, {"member": "NiAl(110)", "rev-vdW-DF2": 0.64, "r²SCAN+rVV10": 0.42, "optB88-vdW": 0.56, "RPBE": 0.95}, {"member": "NiSi(111)", "note": "chain-C6* moves an atom of the slab by 1.08 Å, so it doesn't simply lie on the face as that was cut.", "rev-vdW-DF2": -0.68, "r²SCAN+rVV10": -0.77, "optB88-vdW": -0.55, "RPBE": -0.55}, {"member": "NiSi₂(111)", "note": "chain-C6* moves an atom of the slab by 1.27 Å, so it doesn't simply lie on the face as that was cut.", "rev-vdW-DF2": 1.5, "r²SCAN+rVV10": 1.22, "optB88-vdW": 1.54, "RPBE": 1.06}, {"member": "PtSi(011)", "note": "CCC* moves an atom of the slab by 0.86 Å, so it doesn't simply lie on the face as that was cut.", "rev-vdW-DF2": 1.21, "r²SCAN+rVV10": 1.16, "optB88-vdW": 1.31, "RPBE": 1.87}, {"member": "Rh(111)", "rev-vdW-DF2": 0.23, "r²SCAN+rVV10": 0.09, "optB88-vdW": 0.33, "RPBE": 0.28}, {"member": "Rh(211)", "rev-vdW-DF2": -0.05, "r²SCAN+rVV10": -0.15, "optB88-vdW": -0.09, "RPBE": -0.13}, {"member": "RhAl(110)", "rev-vdW-DF2": 1.55, "r²SCAN+rVV10": 1.65, "optB88-vdW": 1.63, "RPBE": 1.85}, {"member": "Ru(0001)", "rev-vdW-DF2": -0.41, "r²SCAN+rVV10": -0.49, "optB88-vdW": -0.37, "RPBE": -0.45}, {"member": "Ru(10-15)", "rev-vdW-DF2": 0.04, "r²SCAN+rVV10": 0.11, "optB88-vdW": -0.03, "RPBE": -0.07}, {"member": "RuAl(100)", "rev-vdW-DF2": 1.29, "r²SCAN+rVV10": 1.39, "optB88-vdW": 1.27, "RPBE": 1.48}, {"member": "TaSi₂(10-12)", "note": "CCC* moves an atom of the slab by 0.9 Å, so it doesn't simply lie on the face as that was cut.", "rev-vdW-DF2": -0.22, "r²SCAN+rVV10": -0.43, "optB88-vdW": -0.34, "RPBE": -0.26}, {"member": "tetragonal MoSi₂(112)", "note": "CCC* moves distant atoms of the slab by up to 0.52 Å, so its energy may include a change of the face itself.", "rev-vdW-DF2": 0.54, "r²SCAN+rVV10": 0.24, "optB88-vdW": 0.4, "RPBE": 0.22}, {"member": "tetragonal WSi₂(112)", "note": "CCC* moves distant atoms of the slab by up to 0.5 Å, so its energy may include a change of the face itself.", "rev-vdW-DF2": 0.65, "r²SCAN+rVV10": 0.34, "optB88-vdW": 0.52, "RPBE": 0.34}, {"member": "γ-TiAl(110)", "rev-vdW-DF2": -0.53, "r²SCAN+rVV10": -0.69, "optB88-vdW": -0.48, "RPBE": -0.5}, {"member": "δ-Ni₂Si(100)", "rev-vdW-DF2": 1.25, "r²SCAN+rVV10": 1.18, "optB88-vdW": 1.31, "RPBE": 1.26}, {"member": "θ-CuAl₂(001)", "note": "CCC* moves an atom of the slab by 0.86 Å, so it doesn't simply lie on the face as that was cut.", "rev-vdW-DF2": 0.41, "r²SCAN+rVV10": 0.42, "optB88-vdW": 0.12, "RPBE": 0.34}], "agreement": {"margin": 0.05, "all methods but RPBE": {"on_each_member's_sign": {"agree": 28, "disagree": 2, "too_close_to_tell": 3}, "on_each_pair's_order": {"agree": 467, "disagree": 25, "too_close_to_tell": 36}}, "all methods": {"on_each_member's_sign": {"agree": 27, "disagree": 3, "too_close_to_tell": 3}, "on_each_pair's_order": {"agree": 445, "disagree": 44, "too_close_to_tell": 39}}, "r²SCAN+rVV10 against rev-vdW-DF2": {"on_each_member's_sign": {"agree": 28, "disagree": 2, "too_close_to_tell": 3}, "on_each_pair's_order": {"agree": 486, "disagree": 9, "too_close_to_tell": 33}, "mean_difference": -0.104, "mean_absolute_difference_as_percent_of_the_mean_size": 20.9, "mean_absolute_difference_in_changes_between_members_as_percent_of_their_mean_size": 17.2}, "optB88-vdW against rev-vdW-DF2": {"on_each_member's_sign": {"agree": 30, "disagree": 0, "too_close_to_tell": 3}, "on_each_pair's_order": {"agree": 487, "disagree": 10, "too_close_to_tell": 31}, "mean_difference": 0.00212, "mean_absolute_difference_as_percent_of_the_mean_size": 16.6, "mean_absolute_difference_in_changes_between_members_as_percent_of_their_mean_size": 17.1}, "RPBE against rev-vdW-DF2": {"on_each_member's_sign": {"agree": 29, "disagree": 0, "too_close_to_tell": 4}, "on_each_pair's_order": {"agree": 463, "disagree": 27, "too_close_to_tell": 38}, "mean_difference": 0.0664, "mean_absolute_difference_as_percent_of_the_mean_size": 28.3, "mean_absolute_difference_in_changes_between_members_as_percent_of_their_mean_size": 30.3}}}, {"quantity": "the barrier, as the rise from the reactants to the highest of them, the top and the products, in eV", "methods_and_checks": ["Plane-wave PAW DFT. rev-vdW-DF2 made the structures and vibrations, from starts that learned potentials proposed, and r²SCAN+rVV10, optB88-vdW and RPBE are single points on those structures. optB88-vdW is close kin to rev-vdW-DF2, so their agreement shows little, and RPBE has no dispersion, so it binds large fragments too weakly. A star marks what is adsorbed. Each fragment is alone in its cell on a clean face, where a film that grows is crowded and rough. Energies are electronic, with no zero-point energy unless they say so. Against 15 barriers of small molecules on Ru, Rh, Ir and NiAl, derived from measurements (three are those of functionals that match molecular beams, one of them RPBE), the mean absolute error was 0.41 eV (46% of the mean size) in rev-vdW-DF2, 0.50 (55%) in r²SCAN+rVV10, 0.35 (39%) in optB88-vdW and 0.16 (18%) in RPBE. On average rev-vdW-DF2 put the 7 from the gas 0.56 eV (77%) too low, the 5 splittings on the surface 0.29 eV (31%) too low and the 3 recombinations 0.28 eV (22%) too high. In rev-vdW-DF2, 29 differences between them of over 0.2 eV (0.87 on average) were 58% off, and 86% had the right sign. So rev-vdW-DF2 missed our pass mark (0.2 eV and 25%, with differences under 50% off and 85% right in sign). RPBE met it. Trends between faces are barely tested. No measured case had a halogen, a precursor or a large ligand, or was on Mo or a silicide. No measured case had B, Si, P, a bare cluster or a C–C scission, and the error in an energy of formation grows with each atom."], "members": [{"member": "Al₃Sc(111)", "rev-vdW-DF2": 1.42, "r²SCAN+rVV10": 1.47, "optB88-vdW": 1.37, "RPBE": 1.54}, {"member": "Al₃Ta(110)", "rev-vdW-DF2": 1.07, "r²SCAN+rVV10": 1.1, "optB88-vdW": 1.03, "RPBE": 1.27}, {"member": "Al₃Ti(110)", "note": "The top moves an atom of the slab by 0.77 Å, so it doesn't simply lie on the face as that was cut.", "rev-vdW-DF2": 0.27, "r²SCAN+rVV10": 0.3, "optB88-vdW": 0.2, "RPBE": 0.34}, {"member": "C54-TiSi₂(111)", "note": "chain-C6* moves an atom of the slab by 0.92 Å, so it doesn't simply lie on the face as that was cut. CCC* moves an atom of the slab by 0.86 Å, so it doesn't simply lie on the face as that was cut. The top moves an atom of the slab by 1.26 Å, so it doesn't simply lie on the face as that was cut. ", "rev-vdW-DF2": 1.7, "r²SCAN+rVV10": 1.75, "optB88-vdW": 1.73, "RPBE": 1.81}, {"member": "CoAl(110)", "note": "CCC* has a moment, but r²SCAN+rVV10 would make the whole slab a magnet. So that method ran without spin, and its energy includes rev-vdW-DF2's change with spin, of -0.00 eV. CCC* had the program's warning on its electronic state: unconfirmed state. The top has a moment, but r²SCAN+rVV10 would make the whole slab a magnet. So that method ran without spin, and its energy includes rev-vdW-DF2's change with spin, of -0.01 eV.", "rev-vdW-DF2": 1.65, "r²SCAN+rVV10": 1.57, "optB88-vdW": 1.79, "RPBE": 1.79}, {"member": "CoSi(100)", "rev-vdW-DF2": 1.67, "r²SCAN+rVV10": 1.59, "optB88-vdW": 1.91, "RPBE": 2.07}, {"member": "CoSi₂(111)", "note": "chain-C6* moves an atom of the slab by 0.99 Å, so it doesn't simply lie on the face as that was cut. CCC* moves an atom of the slab by 1.05 Å, so it doesn't simply lie on the face as that was cut. The top moves an atom of the slab by 1.18 Å, so it doesn't simply lie on the face as that was cut. ", "rev-vdW-DF2": 2.19, "r²SCAN+rVV10": 2.23, "optB88-vdW": 2.08, "RPBE": 2.1}, {"member": "CsCl-type RuSi(110)", "rev-vdW-DF2": 1.69, "r²SCAN+rVV10": 1.47, "optB88-vdW": 1.83, "RPBE": 1.87}, {"member": "Ir(111)", "rev-vdW-DF2": 2.16, "r²SCAN+rVV10": 2.04, "optB88-vdW": 2.39, "RPBE": 2.37}, {"member": "Ir(211)", "rev-vdW-DF2": 1.96, "r²SCAN+rVV10": 2.13, "optB88-vdW": 1.82, "RPBE": 1.69}, {"member": "IrAl(110)", "rev-vdW-DF2": 1.81, "r²SCAN+rVV10": 1.78, "optB88-vdW": 1.85, "RPBE": 1.91}, {"member": "IrSi(011)", "rev-vdW-DF2": 1.13, "r²SCAN+rVV10": 1.04, "optB88-vdW": 1.51, "RPBE": 1.69}, {"member": "MnP-type RhSi(011)", "rev-vdW-DF2": 1.25, "r²SCAN+rVV10": 1.5, "optB88-vdW": 1.37, "RPBE": 1.73}, {"member": "Mo(110)", "rev-vdW-DF2": 1.34, "r²SCAN+rVV10": 1.45, "optB88-vdW": 1.3, "RPBE": 1.31}, {"member": "Mo(321)", "rev-vdW-DF2": 0.9, "r²SCAN+rVV10": 0.98, "optB88-vdW": 0.92, "RPBE": 0.93}, {"member": "Mo₃Si(110)", "r²SCAN+rVV10": 2.36, "optB88-vdW": 2.15, "RPBE": 1.87}, {"member": "NbSi₂(10-12)", "note": "CCC* moves an atom of the slab by 0.91 Å, so it doesn't simply lie on the face as that was cut. The top moves an atom of the slab by 0.77 Å, so it doesn't simply lie on the face as that was cut.", "rev-vdW-DF2": 1.67, "r²SCAN+rVV10": 1.61, "optB88-vdW": 1.62, "RPBE": 1.5}, {"member": "NiAl(110)", "rev-vdW-DF2": 1.44, "r²SCAN+rVV10": 1.35, "optB88-vdW": 1.44, "RPBE": 1.72}, {"member": "NiSi(111)", "note": "chain-C6* moves an atom of the slab by 1.08 Å, so it doesn't simply lie on the face as that was cut. The top moves an atom of the slab by 0.93 Å, so it doesn't simply lie on the face as that was cut. ", "rev-vdW-DF2": 1.57, "r²SCAN+rVV10": 1.67, "optB88-vdW": 1.51, "RPBE": 1.53}, {"member": "NiSi₂(111)", "note": "chain-C6* moves an atom of the slab by 1.27 Å, so it doesn't simply lie on the face as that was cut. ", "rev-vdW-DF2": 2.45, "r²SCAN+rVV10": 2.19, "optB88-vdW": 2.54, "RPBE": 2.14}, {"member": "PtSi(011)", "note": "CCC* moves an atom of the slab by 0.86 Å, so it doesn't simply lie on the face as that was cut.", "rev-vdW-DF2": 1.89, "r²SCAN+rVV10": 2.11, "optB88-vdW": 1.96, "RPBE": 2.6}, {"member": "Rh(111)", "note": "The top moves an atom of the slab by 0.77 Å, so it doesn't simply lie on the face as that was cut.", "rev-vdW-DF2": 1.59, "r²SCAN+rVV10": 1.65, "optB88-vdW": 1.65, "RPBE": 1.57}, {"member": "Rh(211)", "rev-vdW-DF2": 1.39, "r²SCAN+rVV10": 1.37, "optB88-vdW": 1.37, "RPBE": 1.41}, {"member": "RhAl(110)", "r²SCAN+rVV10": 2.13, "optB88-vdW": 2.27, "RPBE": 2.4}, {"member": "Ru(0001)", "rev-vdW-DF2": 1.22, "r²SCAN+rVV10": 1.33, "optB88-vdW": 1.25, "RPBE": 1.19}, {"member": "Ru(10-15)", "rev-vdW-DF2": 1.05, "r²SCAN+rVV10": 1.24, "optB88-vdW": 1.03, "RPBE": 1.02}, {"member": "RuAl(100)", "rev-vdW-DF2": 1.73, "r²SCAN+rVV10": 1.61, "optB88-vdW": 1.92, "RPBE": 2.24}, {"member": "TaSi₂(10-12)", "note": "CCC* moves an atom of the slab by 0.9 Å, so it doesn't simply lie on the face as that was cut. The top moves an atom of the slab by 0.78 Å, so it doesn't simply lie on the face as that was cut. ", "rev-vdW-DF2": 1.66, "r²SCAN+rVV10": 1.6, "optB88-vdW": 1.61, "RPBE": 1.52}, {"member": "tetragonal MoSi₂(112)", "note": "CCC* moves distant atoms of the slab by up to 0.52 Å, so its energy may include a change of the face itself.", "rev-vdW-DF2": 2.65, "r²SCAN+rVV10": 2.8, "optB88-vdW": 2.6, "RPBE": 2.62}, {"member": "tetragonal WSi₂(112)", "note": "CCC* moves distant atoms of the slab by up to 0.5 Å, so its energy may include a change of the face itself.", "rev-vdW-DF2": 2.54, "r²SCAN+rVV10": 2.71, "optB88-vdW": 2.49, "RPBE": 2.52}, {"member": "γ-TiAl(110)", "rev-vdW-DF2": 1.38, "r²SCAN+rVV10": 1.43, "optB88-vdW": 1.36, "RPBE": 1.42}, {"member": "δ-Ni₂Si(100)", "note": "The top moves an atom of the slab by 1.4 Å, so it doesn't simply lie on the face as that was cut. ", "rev-vdW-DF2": 1.95, "r²SCAN+rVV10": 1.87, "optB88-vdW": 2.1, "RPBE": 2.29}, {"member": "θ-CuAl₂(001)", "note": "CCC* moves an atom of the slab by 0.86 Å, so it doesn't simply lie on the face as that was cut. ", "rev-vdW-DF2": 1.63, "r²SCAN+rVV10": 1.67, "optB88-vdW": 1.58, "RPBE": 1.85}]}]}